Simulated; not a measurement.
{"film": "amorphous Ga–Zn oxide (Ga:Zn = 1:1)", "defect": "one added F", "series": "Added F atoms in amorphous Ga–Zn oxide (Ga:Zn = 1:1), from site to site", "method": "Plane-wave PAW DFT in our DFT code, at the one k-point (¼, ¼, ¼) and at the film's own fixed lattice. r²SCAN found the structures, with the middle of a smooth cutoff at 330 eV in the searches and then at 540 eV. HSE06, DD-PBE0 and HISS are single points at those structures, at 510 eV. DD-PBE0 has 1/ε∞ = 0.306 of exact exchange, by the film's calculated ε∞, and HISS is a double range-separated hybrid. An even number of electrons was relaxed without spin, and then tested for a lower magnetic state in r²SCAN, but not in the hybrids. \"HSE06, relaxed\" is no single point, but has each structure converged again in HSE06. At each charge DFT relaxed starting structures about the site. Where a first round of those gave a form of the wanted sort, with an even number of electrons, a learned potential proposed more. The lowest form of that sort was taken, which needn't be the lowest in the cell. Where hops were searched, it then settled, step by step, into any lower minimum that it reaches with its charge kept, either over less than 0.2 eV or, if that minimum is no hop away, by a way no higher than its lowest hop. The film wasn't annealed about it. Only the ion F⁻ was searched, between the film's atoms or in the place of an O that it pushes out. The first starts lay within about 3.5 Å of the chosen O, and were followed wherever they relaxed to. A formation energy has the Fermi level at the same method's conduction edge, counts F from ½F₂ at rest, and has Kumagai and Oba's correction for a charge's images. The edges are from a 2×2×2 mesh through Γ. Electrons that spread over more than a quarter of the atoms are the band's, and give no value. Atoms' charges and spins, lengths and harmonic wavenumbers are r²SCAN's, the last with all but the defect's own atoms held. A free energy adds the ideal gases, those atoms' modes and an O₂'s spin states, less the chosen O's three modes for each O of the film that those atoms include or replace, and no other change in the film's vibrations or edges. To see whether the glass itself had relaxed, each of r²SCAN's forms was undone and relaxed, which can miss a gain. A form one hop away wasn't, and may include one. It's the end of a hop that was recorded, and others may end lower. In, Ga and Zn count as bonded to O, F or N within 2.65, 2.35 and 2.5 Å, and to Cl within 0.35 more. Two anions are bonded within 2.1 Å, or 2.3 with Cl. A metal's count of O leaves out an added O₂. Its bond to O is broken or made if it passes that length by 0.15 Å on both sides. Coordinates are in Å from the middle of the defect's anions, or from the O that has most of a lone hole, as are a form's distances to the chosen site and to other forms. The film's change leaves out any atom that is added or taken out, with its bonds.", "film's_making": "The film is modelled by 8 cubic, periodic and stoichiometric cells of 162 atoms, with no surface and no hydrogen of their own. A learned potential cooled each from a melt, at 10 K/ps from 1,900 to 700 K, at no pressure. r²SCAN relaxed the cells to zero pressure, though a cube keeps a shear stress of about 1 GPa, and aged them: it put a vacancy (neutral, and +2) or a proton at each O, or a hydride beside each metal atom, relaxed, undid that and relaxed again, and kept any form that was over 0.04 eV lower with no O–O or metal–metal bond. A wider search can still find lower ones. A sputtered or ALD film isn't made so, and its structure may differ.", "known_errors": "At 30 sites of ten such defects in three compositions, r²SCAN's search was repeated with up to twice the starts and other random shakes. Of their 55 forms, 51 kept their energy within 0.05 eV. The other four differed by 0.3 to 0.5 eV (20 to 35% of r²SCAN's mean gap), two each way, so a search can miss a lower form. In cells four times as large, relaxed again in r²SCAN at the lower cutoff and with no new search, 55 formation energies moved by 0.13 eV, and 39 levels by 0.12 (root mean squares; both about 9% of that gap). Those of charged added O, of two holes and of two trapped electrons moved by up to 0.5. At the same structures, 16 r²SCAN levels differed in VASP by 0.04 eV, and 47 formation energies by 0.08 (root mean squares; 3 and 6% of that gap).", "lab_check": "No energy or level of this defect in an amorphous film was compared with a measurement, so those and their trends with composition are unchecked. In crystals, the enthalpies of making ZnF₂ and GaF₃ from their metals' oxides and F₂, with O₂ given off, were compared with measured ones, at 298 K and with r²SCAN's harmonic modes. HSE06's were 2.5% off (0.05 eV for each F; a root mean square), within our bar of 0.2 eV, r²SCAN's and DD-PBE0's 3%, and HISS's 6%. HSE06's gap of amorphous InGaZnO₄ is 21% under measured ones, and DD-PBE0's and HISS's are 8 to 9% over.", "cell": {"atoms": "Ga36 Zn36 O90", "side_Å": 12.71, "film's_density_g/cm³": 5.17}, "site": "cell 3, site 78, an O that was chosen at random, apart from its cell's others", "cell's_gap_eV": {"r²SCAN": 1.62, "HSE06": 2.84, "DD-PBE0": 4.11, "HISS": 3.76, "HSE06, relaxed": 2.87}, "calculated_static_permittivity_in_the_correction": 10.8, "charges": [{"charge": "−1", "starting_structures": "45", "it_is": "a fluoride ion", "its_anions": [{"atom": "F", "its_metals_(and_how_many_O_each_has)": "Zn at 1.87 Å (3 O), Zn at 2.02 Å (4 O)", "Bader_charge_e": -0.78}], "from_the_chosen_site_Å": 3.02, "film's_change": {"furthest_move": "Zn by 0.68 Å", "move_over_0.5_Å": "1 Zn and 3 O", "bonds_broken": "1 Ga–O and 1 Zn–O", "bonds_made": "1 Ga–O"}, "atoms_within_3.5_Å_xyz": "F 0.00 0.00 0.00; Zn 1.70 -0.53 0.56; Zn -0.57 1.93 -0.23; O -2.44 0.95 0.14; O 0.37 2.43 1.61; O -1.17 1.08 -2.52; Ga -2.63 -0.34 1.39; O 2.92 0.30 -0.73; O -1.39 -0.22 2.69; O 1.43 -2.20 1.55; O 0.92 2.82 -1.15; Zn -2.63 0.01 -1.80; Ga -0.52 1.41 2.88; O -2.64 -2.09 0.79; O 1.24 -1.03 -3.10; Ga 2.56 2.09 -1.13; Zn 0.06 -1.43 3.19", "its_own_atoms'_wavenumbers_cm⁻¹": [482, 239, 142], "formation_energy_eV": {"r²SCAN": -3.98, "HSE06": -4.09, "DD-PBE0": -4.72, "HISS": -4.78, "HSE06, relaxed": -4.11}, "of_which_the_images'_correction_in_r²SCAN_eV": 0.1, "to_add_for_a_free_energy_eV": {"against": "1 bar of F₂", "100 °C": 0.32}}], "note_on_the_runs": "A run of rough relaxations has up to four, with the time of all and the steps of the longest.", "run_times": ["rough r²SCAN relaxations of a search, in our DFT code, 14 runs (162 to 163 atoms): 77 to 2,470 s each on 4 vCPUs (AMD EPYC, Intel Xeon).", "relaxations with a learned potential, and not DFT (163 atoms): 5 s on one shared H100.", "r²SCAN relaxation and single point, in our DFT code, 2 runs (162 to 163 atoms): 180 to 425 s each on 8 vCPUs (AMD EPYC, Intel Xeon).", "single points in HSE06, DD-PBE0, HISS, with the search for lower states, in our DFT code, 2 runs (162 to 163 atoms): 39 to 46 s each on one H100.", "HSE06 relaxation and single point, in our DFT code, 2 runs (162 to 163 atoms): 20 to 22 s each on one H100.", "r²SCAN force constants by finite differences, in our DFT code, 2 runs (162 to 163 atoms): 134 to 210 s each on 8 vCPUs (AMD EPYC).", "the molecule F₂ in each method, with its modes, in our DFT code (2 atoms): 326 s on 8 vCPUs (Intel Xeon).", "single points in r²SCAN, HSE06, DD-PBE0, HISS, with the search for lower states, in our DFT code (162 atoms): 125 s on one H100.", "single points in HSE06, with the search for lower states, in our DFT code (162 atoms): 37 s on one H100."]}